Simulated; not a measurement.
{"title": "NH₃(g) → NH₂* + H*, at an adatom and the nearest rest atom (bare Ga and bare Ga) on GaN(0001)-2×2 with Ga adatoms", "sort": "dissociative adsorption", "process": "epitaxy on GaN from the vapour, or its doping, pretreatment or contamination", "equation": "NH₃(g) → NH₂* + H*", "surface": "GaN(0001)-2×2 with Ga adatoms: the face that ends in Ga, with one adatom over a second-layer atom (the T4 site) and one rest atom in each 2×2 unit. It is clean. The site is an adatom and the nearest rest atom (Ga and Ga), which are bare. In the equation, * marks a group on the surface.", "molecules": ["ammonia"], "series": [{"series": "dissociative adsorption, as the reaction changes (crystal: GaN; face: (0001)-2×2 with metal adatoms; cover of the other sites: none; at an adatom and the nearest rest atom (bare Ga and bare Ga))", "what_changes": "the reaction", "here": "NH₃(g) → NH₂* + H*"}, {"series": "dissociative adsorption, as the crystal changes (reaction: NH₃(g) → NH₂* + H*; face: (0001)-2×2 with metal adatoms; cover of the other sites: none; site: an adatom and the nearest rest atom)", "what_changes": "the crystal", "here": "GaN, at an adatom and the nearest rest atom (bare Ga and bare Ga)"}, {"series": "dissociative adsorption, as the face changes (reaction: NH₃(g) → NH₂* + H*; crystal: GaN; cover of the other sites: none)", "what_changes": "the face", "here": "(0001)-2×2 with metal adatoms, at an adatom and the nearest rest atom (bare Ga and bare Ga)"}], "method": {"slab": "The slab has 8 atomic layers, and was built at the bulk's r²SCAN+rVV10 lattice constants. Its lowest two layers are held, as is the underside's ending of H on three dangling bonds in four and BF₃ on the fourth. The top's reconstruction and cover were chosen, and weren't tested against others. For this record DFT relaxed all but the 45 held atoms of the slab's 120 (Ga₅₁B₃N₄₈H₉F₉), in a periodic cell of 11.01 by 11.01 Å at 120° (1.05 nm²) that is 27.5 Å high.", "dft": "Plane-wave PAW DFT in our DFT code, with a cutoff of 570 eV (around which the plane waves fade out), a 2×2 mesh of k-points shifted from Γ by 0.5 and 0.5 of a step, Gaussian smearing of 0.02 eV and a dipole correction. Each gas is one molecule in a box, at the same cutoff. Structures were converged on r²SCAN+rVV10's own forces, to 0.03 eV/Å unless a doubt says otherwise, by our optimiser, in which a learned potential only chooses the next point. Each energy is then a single point with a search for lower electronic states, magnetic ones included. The values in HSE06-D3(BJ), rev-vdW-DF2 and RPBE are such single points on r²SCAN+rVV10's structures, and not those methods' own minima or saddles. RPBE has no dispersion term, so can put a state that dispersion binds, as it does a large adsorbed molecule, far too high.", "search": "Paths were searched with the potential PET-MAD (PET-MAD-S 1.6, learned from r²SCAN without spin), with D3(BJ) added. From 2 choices of reacting atoms it relaxed 96 poses with the bonds half made, tried to climb from 2 of them to saddles, and drove the bonds from 10 other starts, and found 12 paths, repeats included. The choices were of these sorts: NH₂ goes to the Ga adatom and H to the Ga rest atom; NH₂ goes to the Ga rest atom and H to the Ga adatom. 3 of the lowest paths were then tried in DFT. The record gives one that runs downhill from the gas if there is one, and otherwise the lowest, preferring those without side reactions. Each saddle has a negative curvature in DFT, and was followed down on both sides. A lower path, or another reaction altogether, may exist. Any barrier between the gas and the path's start wasn't searched for in DFT.", "zero_point_terms": "They are harmonic, from the vibrations of 12 atoms at and around the reacting bonds, with all the others held. Each is for r²SCAN+rVV10's own states, and needn't suit a method whose value is between others.", "warnings": "The optimiser's points go through the program's interface for dynamics, which can warn of a trajectory's energy whenever the search jumps to an unrelated structure. A real change of electronic state at a given structure shows against its single point, and is then listed as a doubt."}, "known_errors": ["This sort of step missed our check against measurements. Against 3 measured activation energies of hydrides' and HCl's sticking on Si(001) and Ge(001), with zero-point terms added and the lowest of our mechanisms for each, r²SCAN+rVV10 was off by 0.33 eV on average (98% of their mean size), and too low in each. On the same structures the error was 0.26 eV (77%) in HSE06-D3(BJ), 0.21 eV (62%) in rev-vdW-DF2, 0.19 eV (57%) in RPBE. An apparent activation energy of sticking is only a rough measure of the saddle's energy from the gas.", "In 94 random steps of this kind, a second search with two to four times the tries found a path more than 0.1 eV lower, or one with no barrier, in 6, where barriers averaged 1.0 eV. Six slower ones hadn't ended, and neither search can find a mechanism that wasn't among its routes.", "On our structures, mostly of non-metals, VASP's single points repeated 133 of r²SCAN+rVV10's barriers to 0.008 eV on average (1% of their mean size), and 159 reaction energies to 0.012 eV (1%). A finer k-mesh moved such values by under 0.01 eV on average (under 1%), and by 0.17 eV at most.", "Energies are electronic ones, extrapolated to no smearing, with no zero-point, thermal or entropy terms and no spin–orbit coupling. They hold for this slab and coverage, and the slab's size wasn't varied for this case."], "reacting_bonds": {"site_and_mechanism": "NH₂ goes to the Ga rest atom and H to the Ga adatom", "bonds_to_form": ["N121–Ga3", "H122–Ga119"], "bonds_to_break": ["N121–H122"]}, "outcome": "One saddle was found on the path.", "values": [{"quantity": "barrier", "definition": "The energy of the saddle less that of the path's start.", "eV": {"r²SCAN+rVV10": 1.23, "HSE06-D3(BJ)": 1.32, "rev-vdW-DF2": 1.16, "RPBE": 1.2}, "agreement": "The slab's 3 methods with dispersion span 0.16 eV, or 13% of r²SCAN+rVV10's value.", "zero_point_term_to_add_eV": {"r²SCAN+rVV10": -0.21}}, {"quantity": "saddle's energy from the gas", "definition": "The energy of the saddle less that of the reactants apart. It's negative where the saddle lies below the gas's level.", "eV": {"r²SCAN+rVV10": -0.62, "HSE06-D3(BJ)": -0.55, "rev-vdW-DF2": -0.44, "RPBE": 0.17}, "agreement": "The slab's 3 methods with dispersion agree on the sign, and span 0.18 eV, or 29% of r²SCAN+rVV10's value. RPBE, without dispersion, has the opposite sign to r²SCAN+rVV10.", "zero_point_term_to_add_eV": {"r²SCAN+rVV10": -0.09}}, {"quantity": "reverse barrier", "definition": "The energy of the saddle less that of the path's end.", "eV": {"r²SCAN+rVV10": 0.75, "HSE06-D3(BJ)": 0.8, "rev-vdW-DF2": 0.69, "RPBE": 0.73}, "agreement": "The slab's 3 methods with dispersion span 0.11 eV, or 15% of r²SCAN+rVV10's value.", "zero_point_term_to_add_eV": {"r²SCAN+rVV10": -0.04}}, {"quantity": "adsorption energy", "definition": "The energy of the path's start less that of the reactants apart. It's negative where the gas binds, before it reacts. Only places near the reacting sites were searched.", "eV": {"r²SCAN+rVV10": -1.85, "HSE06-D3(BJ)": -1.86, "rev-vdW-DF2": -1.6, "RPBE": -1.03}, "agreement": "The slab's 3 methods with dispersion agree on the sign, and span 0.26 eV, or 14% of r²SCAN+rVV10's value. RPBE, without dispersion, has the same sign as r²SCAN+rVV10.", "zero_point_term_to_add_eV": {"r²SCAN+rVV10": 0.12}}, {"quantity": "reaction energy", "definition": "The energy of the path's end less that of the reactants apart. It's negative where the step releases energy. The product is the minimum in which this path ends, and may not be the lowest.", "eV": {"r²SCAN+rVV10": -1.38, "HSE06-D3(BJ)": -1.35, "rev-vdW-DF2": -1.13, "RPBE": -0.56}, "agreement": "The slab's 3 methods with dispersion agree on the sign, and span 0.25 eV, or 18% of r²SCAN+rVV10's value. RPBE, without dispersion, has the same sign as r²SCAN+rVV10.", "zero_point_term_to_add_eV": {"r²SCAN+rVV10": -0.04}}], "rate_constants": {"about": "log₁₀ of rates in s⁻¹ over one saddle at one site, by harmonic transition-state theory. Each takes its method's energies, and r²SCAN+rVV10's quantum vibrations of the atoms that the zero-point terms cover, with those under 50 cm⁻¹ raised to that. The spread is that of the methods with dispersion. It isn't the whole error, since tunnelling, other paths, anharmonic motion and the other atoms' entropy are left out. None is given where a barrier is too low for the theory, or from a molecule that the method binds by under 3kT. They haven't been checked against measurements, and aren't rates of growth or etching.", "tables": [{"of": "From the gas over the saddle. It's for a free site and an ideal gas at 1 Torr, and holds while adsorbed molecules mostly desorb again. None is given where they would mostly fill the site.", "rates": [{"celsius": 700, "log10_per_second": {"r²SCAN+rVV10": null, "HSE06-D3(BJ)": null, "rev-vdW-DF2": 4.8, "RPBE": 1.6}}, {"celsius": 900, "log10_per_second": {"r²SCAN+rVV10": null, "HSE06-D3(BJ)": 4.9, "rev-vdW-DF2": 4.4, "RPBE": 1.8}}, {"celsius": 1100, "log10_per_second": {"r²SCAN+rVV10": null, "HSE06-D3(BJ)": 4.6, "rev-vdW-DF2": 4.2, "RPBE": 2.0}}]}, {"of": "From the path's start over the saddle. The molecule can desorb instead, so this doesn't rank gases by how readily they react.", "rates": [{"celsius": 700, "log10_per_second": {"r²SCAN+rVV10": 7.1, "HSE06-D3(BJ)": 6.7, "rev-vdW-DF2": 7.5, "RPBE": 7.3}, "spread_in_decades": 0.8}, {"celsius": 900, "log10_per_second": {"r²SCAN+rVV10": 8.1, "HSE06-D3(BJ)": 7.8, "rev-vdW-DF2": 8.4, "RPBE": 8.2}, "spread_in_decades": 0.6}, {"celsius": 1100, "log10_per_second": {"r²SCAN+rVV10": 8.8, "HSE06-D3(BJ)": 8.5, "rev-vdW-DF2": 9.1, "RPBE": 8.9}, "spread_in_decades": 0.6}]}, {"of": "Backwards from the path's end over the saddle.", "rates": [{"celsius": 700, "log10_per_second": {"r²SCAN+rVV10": 8.9, "HSE06-D3(BJ)": 8.6, "rev-vdW-DF2": 9.2, "RPBE": 9.0}, "spread_in_decades": 0.6}, {"celsius": 900, "log10_per_second": {"r²SCAN+rVV10": 9.5, "HSE06-D3(BJ)": 9.3, "rev-vdW-DF2": 9.8, "RPBE": 9.6}, "spread_in_decades": 0.5}, {"celsius": 1100, "log10_per_second": {"r²SCAN+rVV10": 10.0, "HSE06-D3(BJ)": 9.8, "rev-vdW-DF2": 10.2, "RPBE": 10.0}, "spread_in_decades": 0.4}]}]}, "states": {"about": "All of these are r²SCAN+rVV10's, unless a key names another method. An atom's number is its place in the cell, and a bonded neighbour is any atom within about 1.3 times the sum of the covalent radii, which at a saddle can be a mere contact. Energies count from the surface before the step, with any arriving gas far away. An imaginary wavenumber is from DFT's curvature along a direction that the optimiser's model gave, so its size is a lower limit. Stiff vibrations are the harmonic ones above 1300 cm⁻¹, of the atoms around the reacting bonds alone. A slab's gap and edges are those of the whole thin slab at its k-points, surface states and underside included, so they aren't the material's own. Those points omit Γ, so they can overstate even the slab's gap, and serve only to compare states. Where a molecule has no bound empty level, its LUMO is a state of its box. The dipole is the whole cell's, and is positive where its positive end is on top.", "in_order": [{"state": "the surface before the step", "is": "a minimum", "bonded_neighbours_Å": {"Ga3": "N17 1.89, N13 1.89, N15 1.89", "Ga119": "Ga4 2.45, Ga6 2.45, Ga1 2.45"}, "bader_charges_e": {"Ga3": 1.59, "Ga119": 0.02}, "gap_eV": {"r²SCAN+rVV10": 1.21, "HSE06-D3(BJ)": 1.7}, "band_edges_from_the_vacuum_eV": {"r²SCAN+rVV10": {"highest_filled": -4.92, "lowest_empty": -3.71}, "HSE06-D3(BJ)": {"highest_filled": -5.01, "lowest_empty": -3.32}}, "dipole_e_Å": 1.11}, {"state": "the arriving gas", "is": "a molecule of NH₃", "lengths_Å": {"N121–H122": 1.01}, "stiff_vibrations_per_cm": [1670, 1670, 3475, 3593, 3595], "bonded_neighbours_Å": {"N121": "H124 1.01, H122 1.01, H123 1.01", "H122": "N121 1.01"}, "bader_charges_e": {"N121": -1.05, "H122": 0.35}, "homo_lumo_gap_eV": {"r²SCAN+rVV10": 6.24, "HSE06-D3(BJ)": 6.76}}, {"state": "the path's start", "is": "a minimum", "energy_eV": -1.85, "lengths_Å": {"N121–Ga3": 2.02, "H122–Ga119": 2.81, "N121–H122": 1.02}, "stiff_vibrations_per_cm": [1592, 1592, 3317, 3425, 3434], "bonded_neighbours_Å": {"Ga3": "N15 1.93, N17 1.93, N13 1.93, N121 2.02", "Ga119": "Ga4 2.43, Ga1 2.47, Ga6 2.47", "N121": "H124 1.02, H123 1.02, H122 1.02, Ga3 2.02", "H122": "N121 1.02"}, "bader_charges_e": {"Ga3": 1.69, "Ga119": -0.06, "N121": -1.2, "H122": 0.42, "sum over the atoms from the gas": 0.05}, "gap_eV": {"r²SCAN+rVV10": 1.25, "HSE06-D3(BJ)": 1.73}, "dipole_e_Å": 1.37}, {"state": "the saddle", "is": "a saddle", "energy_eV": -0.62, "lengths_Å": {"N121–Ga3": 1.91, "H122–Ga119": 1.93, "N121–H122": 1.64}, "angles_deg": {"H122–N121–Ga3": 98, "N121–H122–Ga119": 133}, "imaginary_wavenumber_per_cm": 1106, "stiff_vibrations_per_cm": [1529, 3451, 3556], "bonded_neighbours_Å": {"Ga3": "N121 1.91, N15 1.95, N13 1.96, N17 1.97", "Ga119": "H122 1.93, Ga1 2.44, Ga4 2.44, Ga6 2.63", "N121": "H123 1.02, H124 1.02, Ga3 1.91", "H122": "Ga119 1.93, Ga6 1.96"}, "bader_charges_e": {"Ga3": 1.69, "Ga119": 0.14, "N121": -1.23, "H122": -0.1, "sum over the atoms from the gas": -0.59}, "gap_eV": {"r²SCAN+rVV10": 1.19, "HSE06-D3(BJ)": 1.67}, "dipole_e_Å": 1.29, "other_bonds_since_the_reactants": "Ga6–H122 formed"}, {"state": "the path's end", "is": "a minimum", "energy_eV": -1.38, "lengths_Å": {"N121–Ga3": 1.87, "H122–Ga119": 1.83, "N121–H122": 3.01}, "stiff_vibrations_per_cm": [1382, 1546, 3473, 3563], "bonded_neighbours_Å": {"Ga3": "N121 1.87, N15 1.97, N13 1.98, N17 1.98", "Ga119": "H122 1.83, Ga1 2.44, Ga4 2.45, Ga6 2.85", "N121": "H124 1.01, H123 1.01, Ga3 1.87", "H122": "Ga6 1.69, Ga119 1.83"}, "bader_charges_e": {"Ga3": 1.68, "Ga119": 0.32, "N121": -1.29, "H122": -0.44, "sum over the atoms from the gas": -1.04}, "gap_eV": {"r²SCAN+rVV10": 1.08, "HSE06-D3(BJ)": 1.58}, "dipole_e_Å": 1.2, "other_bonds_since_the_reactants": "Ga6–H122 formed"}]}, "structures": {"about": "Positions in Å of the reacting groups and the atoms that hold them, with the vacuum along +z. The slab is periodic in its plane, so two bonded atoms may be printed a cell apart. The minima and saddles are r²SCAN+rVV10's.", "the path's start": "Ga1 3.67 0.02 16.52; Ga3 0.92 1.59 16.34; Ga4 6.40 1.59 16.53; Ga6 3.68 3.16 16.52; N13 1.84 -0.02 15.80; N15 -0.94 1.59 15.80; N17 1.84 3.19 15.80; Ga119 4.62 1.58 18.18; N121 0.93 1.59 18.36; H122 1.86 1.84 18.68; H123 0.69 0.66 18.70; H124 0.25 2.27 18.70", "the saddle": "Ga1 3.65 -0.03 16.48; Ga3 0.93 1.60 16.46; Ga4 6.40 1.63 16.49; Ga6 3.64 3.13 16.44; N13 1.83 -0.01 15.79; N15 -0.92 1.59 15.82; N17 1.83 3.20 15.77; Ga119 4.65 1.42 18.17; N121 1.39 1.80 18.30; H122 2.94 2.31 18.08; H123 1.39 0.94 18.85; H124 0.84 2.50 18.78", "the path's end": "Ga1 3.62 0.00 16.45; Ga3 0.91 1.59 16.53; Ga4 6.44 1.62 16.49; Ga6 3.66 3.15 16.37; N13 1.82 -0.01 15.79; N15 -0.93 1.59 15.81; N17 1.83 3.19 15.80; Ga119 4.74 1.26 18.22; N121 1.22 1.60 18.37; H122 3.92 2.88 18.02; H123 0.99 0.71 18.80; H124 0.69 2.32 18.85"}, "run_times": ["relaxations with the learned potential PET-MAD and D3(BJ) (120 atoms): 30 s on 8 vCPUs (Intel Xeon).", "search for the step's paths with the learned potential PET-MAD and D3(BJ) (124 atoms): 2,373 s on 16 vCPUs (AMD EPYC).", "r²SCAN+rVV10 relaxation in our DFT code, with the learned potential PET-MAD choosing the steps, 2 runs (120 to 124 atoms): 80 to 118 s each on 16 vCPUs (AMD EPYC).", "r²SCAN+rVV10 single point in our DFT code, with a search for lower electronic states, 5 runs (120 to 124 atoms): 299 to 389 s each on 16 vCPUs (AMD EPYC).", "r²SCAN+rVV10 relaxation of a molecule in our DFT code, with the learned potential PET-MAD choosing the steps (4 atoms): 22 s on 8 vCPUs (AMD EPYC).", "r²SCAN+rVV10 single point of a molecule in our DFT code, with a search for lower electronic states (4 atoms): 16 s on 8 vCPUs (AMD EPYC).", "r²SCAN+rVV10 search for saddles and their ends in our DFT code, with the learned potential PET-MAD choosing the steps (124 atoms): 1,410 s on 16 vCPUs (AMD EPYC).", "rev-vdW-DF2 single point of a molecule in our DFT code, with a search for lower electronic states (4 atoms): 11 s on 8 vCPUs (AMD EPYC).", "RPBE single point of a molecule in our DFT code, with a search for lower electronic states (4 atoms): 7 s on 8 vCPUs (AMD EPYC).", "HSE06-D3(BJ) single point of a molecule in our DFT code, with a search for lower electronic states (4 atoms): 12 s on 8 vCPUs (AMD EPYC).", "rev-vdW-DF2 single point in our DFT code, with a search for lower electronic states (120 atoms): 223 s on 16 vCPUs (AMD EPYC).", "RPBE single point in our DFT code, with a search for lower electronic states (120 atoms): 200 s on 16 vCPUs (AMD EPYC).", "HSE06-D3(BJ) single point in our DFT code, with a search for lower electronic states (120 atoms): 27 s on one H200.", "rev-vdW-DF2 single points on 3 structures in our DFT code, with a search for lower electronic states (124 atoms): 676 s on 16 vCPUs (AMD EPYC).", "RPBE single points on 3 structures in our DFT code, with a search for lower electronic states (124 atoms): 616 s on 16 vCPUs (AMD EPYC).", "HSE06-D3(BJ) single points on 3 structures in our DFT code, with a search for lower electronic states (124 atoms): 80 s on one H100.", "r²SCAN+rVV10 force constants by finite differences in our DFT code, 4 runs (120 to 124 atoms): 1,064 to 1,477 s each on 16 vCPUs (AMD EPYC).", "r²SCAN+rVV10 force constants by finite differences in our DFT code (4 atoms): 49 s on 8 vCPUs (AMD EPYC)."]}